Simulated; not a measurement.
{"formula": "Hg3HfSe2Cl6", "space_group": "P2_1/c", "property": "orbital make-up of the electronic states", "method": {"name": "r²SCAN+rVV10, with Löwdin's projections of the states", "program": "our DFT code", "known_error": "In our tests on 61 crystals, our DFT code and VASP agreed within 0.05 eV on a centre and 1 point on a share nine times in ten, but another choice of orbitals often changes a share by 10 to 60% of itself, and typically moves a centre by 0.1 eV, or by 0.3 for an early metal's d and 0.7 for a metal's p."}, "notes": ["Our DFT code projects the states on free atoms' orbitals, made orthogonal by Löwdin's method, and our own script averages over energy, so counts and shares are approximate.", "A shell's centre is the mean energy of the middle 80% of its filled states, over all its element's atoms, and its marks are the means around their 10% and 90% points. Its count includes its share of the bonds, so a formally empty shell has one too.", "Energies are from the valence-band top, and states are counted down to −17 eV. A shell may have gaps between its marks, so its centre is a mean and needn't be a level. Weight in a distant band can pull a mark far out, and the centre too.", "The shares of the highest filled and the lowest empty state are means over any states that are degenerate with them. Those within 0.3 eV can differ, since a flatter band nearby can outweigh that state.", "These states are calculated without spin–orbit coupling, which would split Hf 5d, Hg 5d and Se 4p.", "The remaining notes are on the crystal's structure and ground state.", "The gap of a halide in r²SCAN+rVV10 is typically 25 to 35% too narrow, by our tests."], "caution": "Some of these results are doubtful; see the notes after them.", "structure": {"cell": {"a": 6.525, "b": 7.512, "c": 13.135, "beta": 92.38}, "sites": [["Hg", "2a", 0, 0, 0], ["Hg", "4e", 0.0027, 0.1978, 0.2644], ["Hf", "2d", 0.5, 0, 0.5], ["Se", "4e", 0.1891, 0.539, 0.67], ["Cl", "4e", 0.1804, 0.6462, 0.9417], ["Cl", "4e", 0.3515, 0.0572, 0.6653], ["Cl", "4e", 0.3646, 0.2175, 0.9319]], "relaxed_in": "r²SCAN+rVV10", "starting_structure": "a measured one from the Crystallography Open Database"}, "values": {"filled_shells": {"Hg 5d": {"electrons_per_atom": 9.9, "centre_eV": -5.46, "lower_mark_eV": -6.3, "upper_mark_eV": -4.6}, "Hf 5d": {"electrons_per_atom": 2.4, "centre_eV": null, "lower_mark_eV": null, "upper_mark_eV": -1.6}, "Se 4p": {"electrons_per_atom": 4.6, "centre_eV": -1.81, "lower_mark_eV": null, "upper_mark_eV": -0.4}, "Cl 3p": {"electrons_per_atom": 5.5, "centre_eV": -1.74, "lower_mark_eV": -3.4, "upper_mark_eV": -0.5}}, "shares_within_0.3_eV_of_the_valence_band_top_percent": {"Cl 3p": 63, "Se 4p": 25, "Hg 5d": 4, "Hf 5d": 1, "the rest": 7}, "shares_within_0.3_eV_of_the_conduction_band_bottom_percent": {"Se 4p": 33, "Hf 5d": 16, "Hg 5d": 3, "Cl 3p": 3, "the rest": 46}, "shares_of_the_highest_filled_state_percent": {"Cl 3p": 61, "Se 4p": 28, "Hg 5d": 4, "Hf 5d": 1, "the rest": 6}, "shares_of_the_lowest_empty_state_percent": {"Se 4p": 39, "Hg 5d": 6, "the rest": 55}}, "ground_state": {"method": "r²SCAN+rVV10", "program": "our DFT code", "energy_above_hull_meV_per_atom": 0, "magnetic_order": "none"}, "notes_on_the_results": {"notes": ["Part of Hf 5d lies far down, among the s bands, which pull its lower mark down to −14.0 eV, and can pull its centre too, which comes out at −3.92 eV, so neither is given as a value.", "Part of Se 4p lies far down, among the s bands, which pull its lower mark down to −5.7 eV, so that isn't given as a value.", "The rest of the states lies in shells that aren't named, such as most elements' outer s, or in no orbital, as between the atoms. At the conduction-band bottom it is so large that the named shells are a poor description. Most metals' empty p shells aren't projected on, so their neighbours' counts and shares take in part of that weight."]}, "run_times": {"this_property": ["Our DFT code, r²SCAN+rVV10 single point with density of states (24 atoms, 48 k-points, 360-point k-mesh for the density of states): 1.8 min on 16 vCPUs (AMD EPYC)."]}}